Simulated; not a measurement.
{"formula": "HfZrNi", "space_group": "Ima2", "property": "Bader charges", "method": {"name": "r²SCAN, with Bader's analysis of the density", "program": "our DFT code", "known_error": "In our tests on over 100 crystals, our DFT code's and VASP's mean charges of an element differed by 0.01 e in the median, and by about 0.3 e at most, in perchlorates, where our DFT code's match a calculation with all the electrons."}, "notes": ["A Bader charge is not an oxidation state: in a salt it's usually smaller, and in an alloy it also counts how the atoms share the space.", "Our own script averages the atoms' charges, and gives any maximum of the density on a bond between two like atoms of a non-metal or metalloid to those atoms.", "Electrons between the atoms, as in an electride, count as an atom's unless the density has a maximum there.", "The values leave out spin–orbit coupling."], "structure": {"cell": {"a": 5.237, "b": 6.451, "c": 6.4}, "sites": [["Hf", "4b", 0.25, 0.1649, 0], ["Zr", "4b", 0.25, 0.6638, 0.1706], ["Ni", "4a", 0, 0, 0.3325]], "relaxed_in": "r²SCAN", "starting_structure": "a calculated one from the Alexandria database"}, "values": {"mean_charges_e": {"Hf": 0.65, "Zr": 0.87, "Ni": -1.51}, "mean_basin_volumes_Å3": {"Hf": 18.9, "Zr": 17.3, "Ni": 17.9}}, "ground_state": {"method": "r²SCAN", "program": "our DFT code", "energy_above_hull_meV_per_atom": 26, "magnetic_order": "none"}, "notes_on_the_results": {"notes": ["The remaining notes are on the crystal's structure and ground state.", "Another structure of this formula, one from Alexandria in space group Fmmm, lies 7 meV per atom below the crystal."]}, "run_times": {"this_property": ["Our DFT code, r²SCAN single point with Bader charges (6 atoms, 768 k-points): 51 s on 4 vCPUs (Intel Xeon)."]}}